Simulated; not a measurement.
{"formula": "Mg2RhIn2", "space_group": "Ibam", "property": "plasma frequency and Fermi velocity", "method": {"name": "r²SCAN", "program": "The DFT code and BoltzTraP2 26.3.1", "known_error": "In our tests on 28 metals, its plasma frequencies missed the measured ones by 13% in the median and were mostly too high, most of all in the magnets Fe and FeSn, at 1.7 and 2.6 times the measured."}, "notes": ["BoltzTraP2 interpolated the bands from 1173 irreducible k-points. The sums over the Fermi surface are at 300 K, without spin–orbit coupling. The plasma frequency is Drude's, unscreened. All electrons are taken to have one mean free path λ, which isn't calculated. Correlations that make electrons heavier are left out."], "values": {"plasma_frequency_eV": 4.91, "rms_fermi_velocity_1e5_m_per_s": 6.34, "resistivity_times_mean_free_path_1e-16_ohm_m2": 14.0, "lowest_plasma_frequency_eV": 3.77, "highest_plasma_frequency_eV": 6.2, "resistivity_times_mean_free_path_along_best_axis_1e-16_ohm_m2": 9.58, "resistivity_times_mean_free_path_along_worst_axis_1e-16_ohm_m2": 19.5}, "structure": {"cell": {"a": 6.17, "b": 12.065, "c": 5.782}, "sites": [["Mg", "8j", 0.1751, 0.1654, 0], ["Rh", "4a", 0, 0, 0.25], ["In", "8j", 0.1741, 0.4105, 0]], "relaxed_in": "r²SCAN", "starting_structure": "a calculated one from the Alexandria database"}, "ground_state": {"method": "r²SCAN", "program": "dft", "energy_above_hull_meV_per_atom": 95, "magnetic_order": "none"}, "notes_on_the_results": {"notes": ["The plasma frequency is 6.20 eV along a, 4.45 along c and 3.77 along b, with a root mean square of 4.91. On their own k-mesh, these sums have 0.50 states per eV and atom at the Fermi level.", "The resistivity times λ is 9.58 × 10⁻¹⁶ Ω m² along a, 17.3 along c and 19.5 along b, with a harmonic mean of 14.0."]}, "run_times": {"this_property": ["r²SCAN single point with band energies, 7 runs (10 atoms, 240 k-points): from 7 s (bands at 65 k-points) to 25 s (bands at 1,173 k-points) on 16 vCPUs (AMD EPYC), summing to 1.8 min.", "BoltzTraP2, band interpolation and Boltzmann transport, 4 runs (10 atoms, 7 bands): from 10 s (65 irreducible k-points) to 14 s (1,173 irreducible k-points) on 4 vCPUs (Intel Xeon), summing to 46 s.", "Together these used 32 vCPU-minutes."]}}